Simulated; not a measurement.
{"film": "amorphous In–Zn oxide (In:Zn = 1:2)", "defect": "one H in an oxygen vacancy", "method": "Plane-wave PAW DFT in VASP 6.6.1, with the potentials In_d, Ga_d_GW, Zn, O and H, at 450 eV, in a periodic amorphous cell of about 72 metal atoms, made self-consistent at the one k-point (¼, ¼, ¼). Each run begins with a rough one in PBEsol, which in a charged cell gives a BRMIX warning, as it starts from neutral atoms. Every run is a single point at a structure that r²SCAN relaxed in our DFT code, in a cell that a learned potential had quenched. A defect's structure is a minimum from a search about one site. It needn't be the lowest there, nor its charge the stable one. The cell has one defect for about 100 O, and a uniform background cancels any charge. Its O are matched to the perfect film's by the least movement, which also names any vacant site, and a distance from the defect is from the nearest of that site and its H. r²SCAN and LAK are meta-GGAs, and HSE06 is a screened hybrid. A shift is a core electron's binding energy, as XPS sees it, less its element's mean in the perfect cell. An initial-state shift has no hole, and is that of the depth of r²SCAN's 1s level, for the metals too. A shift with the hole comes from the cost in total energy of taking an electron from one atom's O 1s, In 3d, Ga 2p or Zn 2p shell and out of the cell, while the valence electrons relax, without spin, and the atoms and the other core electrons are held. That cost less the 1s level's depth is set against its mean over eight O, or two atoms of that metal, drawn at random from the perfect cell, and the difference is added to the initial-state shift. A defect's cell is aligned with the perfect one on the levels of the half of the atoms that lie furthest from the defect. The atoms described are any hydroxyl's O, the nearest metal to any H on metal and, where electrons are trapped, the nearby metal or pair of metals whose spheres gain most s electrons in r²SCAN. Beside an H, those must also match the metals that hold the electrons in our DFT code. If that leaves no O or no metal, the most changed one is added, which is that within 4 Å whose 1s level the defect moves most, up or down. In, Ga and Zn count as bonded to O within 2.65, 2.35 and 2.5 Å, and to H within 2.45, 2.2 and 2.25, and H to O within 1.3.", "film's_making": "The film is modelled by 7 cubic, periodic and stoichiometric cells of 156 atoms, with no surface and no hydrogen of their own. A learned potential cooled each from a melt, at 10 K/ps from 1,900 to 700 K, at no pressure. 1 more of this film's cells was dropped for beginning to crystallise. r²SCAN relaxed the cells to zero pressure, though a cube keeps a shear stress of about 1 GPa, and aged them: it put a vacancy (neutral, and +2) or a proton at each O, or a hydride beside each metal atom, relaxed, undid that and relaxed again, and kept any form that was over 0.04 eV lower with no O–O or metal–metal bond. A wider search can still find lower ones. A sputtered or ALD film isn't made so, and its structure may differ.", "known_errors": "An initial-state shift can have the wrong sign beside a defect: in our first 450 or so defects, r²SCAN's hole added 0.4 to 1.0 eV at a hydroxyl, and took 0.3 to 1.0 eV from a metal with trapped electrons, 0.2 ± 0.1 from a hydride's metal and 0.1 ± 0.2 from an O beside a vacancy. Beside a charged defect that was alone, with no free carriers, the shifts would be roughly 0.2 eV higher for each positive charge and lower for each negative one, which can be 100% of them, and that isn't added. The few drawn atoms leave the zero of the shifts with a hole unsure by about 0.04 eV, or 8% of a shift of 0.5 eV. In five defects' cells, a cutoff of 600 eV or four k-points moved r²SCAN's shifts by at most 0.01 eV, or 2% of their mean size. Between gases, such shifts were within about 5% of those of PySCF with all electrons, though each metal had only two or three gases. No larger cell was tried, and no second code has repeated a film.", "lab_check": "Against hydroxyls' measured O 1s shifts in eight crystalline hydroxides and oxyhydroxides, r²SCAN's were 14% (0.16 eV) off on average, mostly too small, which passes our bar of 25%. LAK's and HSE06's were 12% off. In amorphous InGaZnO₄, ZnGa₂O₄ and ZnAl₂O₄, seven separations of O 1s from a metal's line, less the same in that metal's own oxide, were 92% (0.23 eV) off in r²SCAN, which misses that bar, though the sources themselves scatter by 0.1 to 0.3 eV. The shifts of metal–metal bonds in GaSe and InSe had the right sign and were 33% too small, but are too few for a test. No shift at a vacancy or a hydride was checked.", "series": "XPS shifts: single H atoms in oxygen vacancies in amorphous In–Zn oxide (In:Zn = 1:2)", "cell": {"name": "cell 4, site 146", "atoms_with_no_defect": "In24 Zn48 O84", "side_Å": 12.48, "film's_density_g/cm³": 6.17}, "charge": "−1", "hydrogen_is": "H on metal", "metals_about_the_vacant_site_in_the_perfect_film": "In2Zn", "atoms_within_4_Å_of_the_defect_or_described_below,_by_their_numbers_in_this_cell,_xyz_in_Å": "the vacant site: -1.52 0.23 2.05; H 155: 0.00 0.00 0.00; Zn 51: 0.11 -0.98 -1.30; Zn 66: -0.71 1.46 2.80; In 13: -2.94 0.97 1.42; In 17: 1.49 0.12 1.08; In 20: -1.33 -1.52 2.63; Zn 27: 0.01 2.25 -0.60; O 127: 0.63 2.02 1.40; O 142: 0.10 1.22 -2.28; O 77: -1.77 -1.30 -1.65; O 92: 0.80 -1.52 2.19; O 138: -3.09 -2.04 1.56; O 84: 0.63 -2.77 -0.58; O 128: 0.16 0.81 4.41; O 153: -1.98 2.23 -0.20; O 96: 3.15 -0.34 -0.19; O 136: -4.66 0.08 2.80; O 101: 1.64 -1.24 -2.58; O 115: -1.26 -1.71 4.74; O 116: -3.93 0.08 -0.28; O 145: -1.08 3.19 3.67; Zn 41: -2.94 1.24 -1.60; O 82: -4.04 2.79 1.87; Zn 25: 0.74 -3.41 1.20; Zn 43: 2.96 -2.01 -1.34; In 8: -3.27 -2.08 -0.51; O 151: 2.97 0.65 2.44; Zn 70: -5.00 -1.70 1.97; Zn 32: -4.50 -0.41 4.63; Zn 67: -2.82 3.89 2.95; O 74: -0.74 -3.66 2.55", "about_this_form": ["Its H is bonded as at charge +1, and metals nearby trap the two further electrons. Except in Ga-rich films with no In, such forms nearly always lie over their site's form at +1 in HSE06, even with the Fermi level at the conduction edge."], "atoms": [{"line": "O 1s of atom 142", "is": "the most changed O within 4 Å", "neighbours_(and_how_many_O_each_metal_has)": "Zn at 1.97 Å (4 O), Zn at 2.06 Å (5 O), In at 2.17 Å (6 O), Zn at 2.41 Å (4 O)", "from_the_defect_Å": 2.59, "in_the_perfect_film": "Zn at 1.92 Å (4 O), Zn at 1.93 Å (4 O), In at 2.25 Å (5 O), In at 2.58 Å (6 O)", "moved_from_there_Å": 1.5, "initial-state_shift_in_r²SCAN_eV": -0.54, "of_which_the_change_from_the_perfect_film_eV": -0.64, "shift_with_the_hole_eV": {"r²SCAN": -0.67, "LAK": -0.69, "HSE06": -0.73}}, {"line": "Zn 2p of atom 51", "is": "the nearest metal to an H on metal", "neighbours": "O at 1.94, 1.99, 2.01 and 2.41 Å; H at 1.63 Å; nearest metal In at 2.95 Å", "from_the_defect_Å": 1.63, "in_the_perfect_film": "O at 1.88, 1.92, 1.97 and 2.07 Å; nearest metal In at 2.96 Å", "moved_from_there_Å": 0.1, "initial-state_shift_in_r²SCAN_eV": 0.27, "of_which_the_change_from_the_perfect_film_eV": 0.1, "shift_with_the_hole_eV": {"r²SCAN": 0.01, "LAK": -0.02, "HSE06": -0.01}}, {"line": "In 3d of atom 13", "is": "a metal with a share of the trapped electrons", "neighbours": "O at 2.16, 2.18, 2.27 and 2.38 Å; nearest metal Zn at 2.67 Å", "from_the_defect_Å": 1.72, "in_the_perfect_film": "O at 2.03, 2.09, 2.11, 2.21 and 2.28 Å; nearest metal Zn at 2.92 Å", "moved_from_there_Å": 0.33, "s_electrons_gained_in_r²SCAN": 0.1, "initial-state_shift_in_r²SCAN_eV": 0.53, "of_which_the_change_from_the_perfect_film_eV": 0.6, "shift_with_the_hole_eV": {"r²SCAN": 0.0, "LAK": 0.01, "HSE06": -0.03}}], "other_atoms_within_4_Å": {"columns": "the atom (and its neighbours), its distance from the defect in Å, its initial-state shift in r²SCAN, and the change in that from the perfect film, in eV", "rows": ["Zn 66 (3 O, was 4 O) 1.66 0.81 1.25", "In 17 (4 O and 1 H, was 5 O) 1.84 0.04 0.02", "In 20 (4 O, was 5 O) 1.85 0.71 0.68", "Zn 27 (4 O) 2.33 0.01 0.23", "O 127 (InZn3) 2.54 0.06 0.12", "O 77 (In2Zn, was In2Zn2) 2.74 -0.20 -0.31", "O 92 (In2Zn2) 2.79 0.24 0.06", "O 138 (In2Zn) 2.80 0.04 0.19", "O 84 (InZn2) 2.90 -0.52 -0.16", "O 128 (InZn3) 2.96 -0.47 0.04", "O 153 (InZn3) 2.99 -0.22 -0.09", "O 96 (In2Zn2) 3.17 0.41 0.13", "O 136 (InZn3) 3.23 0.20 -0.07", "O 101 (In2Zn2) 3.29 0.06 -0.31", "O 115 (InZn3) 3.32 0.27 0.11", "O 116 (In2Zn2) 3.35 0.29 0.19", "O 145 (InZn3) 3.40 -0.09 0.03", "Zn 41 (4 O, was 5 O) 3.57 -0.07 0.03", "O 82 (InZn3) 3.60 0.26 -0.16", "Zn 25 (5 O) 3.69 -0.27 -0.11", "Zn 43 (4 O) 3.82 -0.21 -0.31", "In 8 (5 O) 3.86 0.17 -0.04", "O 151 (In2Zn) 3.90 -0.29 0.19", "Zn 70 (4 O) 3.97 0.25 0.12", "Zn 32 (3 O) 3.99 0.63 -0.06", "Zn 67 (4 O) 3.99 0.10 0.01", "O 74 (In2Zn2, was In2Zn3) 4.00 -0.16 -0.05"]}, "initial-state_shifts_in_r²SCAN_of_the_cell's_83_O": {"mean_change_from_the_perfect_film_of_the_17_within_4_Å_eV": -0.04, "greatest_eV": {"here": 0.56, "at_the_same_sites_in_the_perfect_film": 0.56}, "number_over_+0.8_eV": {"here": 0, "at_the_same_sites_in_the_perfect_film": 0}}, "rough_addition_to_the_shifts_beside_the_defect_if_it_were_alone,_with_no_background_or_free_carriers,_as_a_point_charge_in_the_film's_calculated_static_permittivity_eV": -0.19, "mean_seconds_for_one_hole_on_16_vCPUs,_with_the_last_two_starting_from_r²SCAN's_orbitals": {"the start in PBEsol": 190, "r²SCAN": 295, "LAK": 337, "HSE06": 1859}, "run_times": ["r²SCAN ground state, with core levels and field gradients, in VASP, 2 runs (156 atoms): 409 to 675 s each on 16 vCPUs (AMD EPYC, Intel Xeon).", "single points with a core hole in r²SCAN, then LAK, then HSE06, in VASP, 3 runs (156 atoms): 2,131 to 3,078 s each on 16 vCPUs (AMD EPYC, Intel Xeon).", "LAK ground state, with core levels and field gradients, in VASP (156 atoms): 840 s on 16 vCPUs (AMD EPYC).", "HSE06 ground state, with core levels and field gradients, in VASP (156 atoms): 2,222 s on 16 vCPUs (AMD EPYC)."]}